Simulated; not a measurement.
{"formula": "K6Cd2O5", "space_group": "Cm", "property": "effective masses", "method": {"name": "r²SCAN without spin–orbit coupling or phonons, as the bare bands' conductivity masses, averaged over each edge's carriers at 300 K", "program": "The DFT code and BoltzTraP2 26.3.1", "known_error": "We have no test on bands as narrow as its holes', whose masses depend strongly on the functional, and whose real carriers often hop as small polarons, while in our tests the electrons' masses of 12 semiconductors were 8% off HSE06's."}, "notes": ["A carrier's mass is the harmonic mean over directions.", "The distance to the next band is the least at one k-point, among the states within 0.1 eV of the edge.", "A density-of-states mass gives the effective density of states at 300 K, and can lie under the conductivity mass where a band isn't parabolic.", "Values are capped at 50 mₑ. A heavier mass is only rough, and the interpolation's noise can make it far too light.", "Coordinates of k are in the reciprocal axes of the conventional cell.", "The remaining notes are on the crystal's structure and ground state.", "The gap of an oxide of Zn, Cd, In or tetravalent Sn in r²SCAN is often half the real one."], "values": {"electron_mass_mₑ": 0.52, "electron_masses_by_direction_mₑ": {"along [10−1]": 0.47, "along b": 0.5, "along [101]": 0.63}, "electron_density_of_states_mass_mₑ": 0.52, "effective_density_of_conduction_states_at_300_K_per_cm3": 9.3e+18, "conduction_bottom_at": "Γ", "distance_to_the_next_conduction_band_eV": 1.49, "hole_mass_mₑ": 22, "hole_masses_by_direction_mₑ": {"along b": 14, "at 18° from a": 19, "at 18° from the normal to the ab plane": "over 50"}, "hole_density_of_states_mass_mₑ": 18, "effective_density_of_valence_states_at_300_K_per_cm3": 1.9e+21, "valence_top_at": "near k = (0.25, 0, −0.35)", "distance_to_the_next_valence_band_eV": 0.11}, "structure": {"cell": {"a": 6.81, "b": 12.227, "c": 6.863, "beta": 99.45}, "sites": [["K", "2a", 0, 0, 0], ["K", "2a", 0.3577, 0, 0.3712], ["K", "4b", 0.1451, 0.2711, 0.6593], ["K", "4b", 0.2177, 0.2694, 0.1546], ["Cd", "2a", 0.4571, 0, 0.8638], ["Cd", "2a", 0.9119, 0, 0.4781], ["O", "2a", 0.6968, 0, 0.6673], ["O", "4b", 0.0407, 0.1344, 0.3506], ["O", "4b", 0.395, 0.1587, 0.9139]], "relaxed_in": "r²SCAN", "starting_structure": "a calculated one from the Open Quantum Materials Database"}, "ground_state": {"method": "r²SCAN", "program": "dft", "energy_above_hull_meV_per_atom": 59, "magnetic_order": "none"}, "notes_on_the_results": {"notes": ["Holes, whose edge lies at a point near k = (0.25, 0, −0.35): 14.3 mₑ along b, 19.1 at 18° from a and 66 at 18° from the normal to the ab plane, with a harmonic mean of 21.8. Their density-of-states mass, with all bands and valleys, is 17.8 mₑ. At the edge's own wavevector, the next band lies 0.23 eV lower. Among the states within 0.1 eV of the edge, that vertical distance falls to about 0.11 eV."]}, "run_times": {"this_property": ["r²SCAN single point with band energies, 5 runs (13 atoms, 36 k-points): from 17 s (bands at 64 k-points) to 44 s (bands at 320 k-points) on 16 vCPUs (Intel Xeon), summing to 2.0 min.", "r²SCAN single point with band energies (13 atoms, 36 k-points, bands at 1 k-point): 15 s on 4 vCPUs (Intel Xeon).", "BoltzTraP2, band interpolation and Boltzmann transport (13 atoms, 5 bands, 326 irreducible k-points): 9 s on 4 vCPUs (AMD EPYC).", "Together these used 33 vCPU-minutes."]}}